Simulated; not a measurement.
{"formula": "Mg3Al14O24", "space_group": "Cm", "property": "Seebeck coefficient against doping and temperature", "of": {"carriers": "electrons"}, "method": {"name": "Boltzmann equation at a constant relaxation time, on r²SCAN's bands with spin–orbit coupling", "program": "The DFT code and BoltzTraP2 26.3.1", "known_error": "In our only tests with gaps over 1 eV in r²SCAN, on three oxides and TiCoSb, whose gaps reach 2.2 eV, it fell short of all 14 measured coefficients, typically by a third. Our checks add no k-points between the lines that a note describes, so a value can occasionally be off by several times what they show, above all where many bands cross near an edge, as in a supercell."}, "notes": ["Each mass is that of one parabolic band with as many electrons and the same conductivity or Seebeck coefficient.", "The values without an axis are for grains of all orientations side by side. In so low a symmetry the axes are the conductivity's principal ones, which are found anew at each doping and temperature.", "While one sign of carrier conducts, the coefficient depends on how the relaxation time changes with energy, and not on its length. The second set of values has scattering in proportion to the density of states, which in doped crystals missed measurements by more, nearly always falling short, and sometimes had the wrong sign.", "The highest power factor is sought among the dopings of 10¹⁷ to 10²¹ per cm³ that give the coefficient the carriers' own sign, and leave the Fermi level within 0.5 eV of the gap.", "Doping only moves the Fermi level in the static crystal's bands, which is crude at 10²¹ per cm³. Phonon drag and polarons are left out, and whether the crystal can be so doped or so heated isn't calculated.", "The remaining notes are on the crystal's structure and ground state.", "The gap in r²SCAN is typically 20 to 30% too narrow, by our tests."], "caution": "Some of these results are doubtful; see the notes after them.", "values": {"net_doping_per_cm3": [1e+18, 1e+19, 1e+20, 1e+21], "seebeck_coefficient_microvolt_per_K": {"300 K": [-376, -188, -56, null], "600 K": [-466, -271, -105, null], "900 K": [-519, -323, -144, null]}, "seebeck_coefficient_with_scattering_by_density_of_states_microvolt_per_K": {"300 K": [-331, -148, -35, null], "600 K": [-419, -226, -71, null], "900 K": [-470, -275, -102, null]}, "seebeck_coefficient_by_axis_microvolt_per_K": {"best conducting": {"300 K": [-376, -188, -56, null], "600 K": [-466, -271, -105, null], "900 K": [-519, -323, -144, null]}, "second": {"300 K": [-376, -188, -56, null], "600 K": [-466, -271, -105, null], "900 K": [-519, -323, -144, null]}, "third": {"300 K": [-376, -188, -56, null], "600 K": [-466, -271, -104, null], "900 K": [-519, -323, -143, null]}}, "conductivity_over_relaxation_time_1e18_per_ohm_m_s": {"300 K": [0.069, 0.69, 6.6, null], "600 K": [0.068, 0.67, 6.5, null], "900 K": [0.066, 0.66, 6.3, null]}, "conductivity_over_relaxation_time_by_axis_1e18_per_ohm_m_s": {"best conducting": {"300 K": [0.07, 0.7, 6.6, null], "600 K": [0.068, 0.68, 6.5, null], "900 K": [0.066, 0.66, 6.4, null]}, "second": {"300 K": [0.069, 0.69, 6.5, null], "600 K": [0.067, 0.67, 6.4, null], "900 K": [0.066, 0.65, 6.3, null]}, "third": {"300 K": [0.069, 0.69, 6.5, null], "600 K": [0.067, 0.67, 6.4, null], "900 K": [0.065, 0.65, 6.3, null]}}, "fermi_level_above_the_conduction_band_bottom_eV": {"300 K": [-0.05, 0.02, 0.19, null], "600 K": [-0.15, -0.02, 0.18, null], "900 K": [-0.27, -0.09, 0.15, null]}, "conductivity_mass_in_electron_masses": {"300 K": [0.41, 0.41, 0.43, null], "600 K": [0.42, 0.42, 0.44, null], "900 K": [0.43, 0.43, 0.44, null]}, "seebeck_mass_in_electron_masses": {"300 K": [0.4, 0.4, 0.41, null], "600 K": [0.4, 0.4, 0.41, null], "900 K": [0.41, 0.41, 0.41, null]}, "highest_power_factor_over_relaxation_time_1e10_W_per_m_K2_s": {"300 K": 2.6, "600 K": 7.3, "900 K": 13}, "doping_at_that_power_factor_per_cm3": {"300 K": 2e+19, "600 K": 6e+19, "900 K": 1e+20}, "seebeck_coefficient_at_that_power_factor_microvolt_per_K": {"300 K": -133, "600 K": -133, "900 K": -136}, "gap_of_these_bands_eV": 5.4}, "structure": {"cell": {"a": 18.573, "b": 5.679, "c": 8.019, "beta": 114.62}, "sites": [["Mg", "2a", 0, 0, 0], ["Mg", "2a", 0.1724, 0, 0.4174], ["Mg", "2a", 0.5067, 0, 0.755], ["Al", "2a", 0.0913, 0, 0.7106], ["Al", "2a", 0.3333, 0, 0.3383], ["Al", "2a", 0.4166, 0, 0.0467], ["Al", "2a", 0.588, 0, 0.2076], ["Al", "2a", 0.668, 0, 0.672], ["Al", "2a", 0.752, 0, 0.3736], ["Al", "2a", 0.8396, 0, 0.0851], ["Al", "2a", 0.9195, 0, 0.5448], ["Al", "4b", 0.004, 0.2481, 0.3804], ["Al", "4b", 0.1732, 0.2453, 0.0374], ["Al", "4b", 0.3337, 0.242, 0.7231], ["O", "2a", 0.0773, 0, 0.462], ["O", "2a", 0.0963, 0, 0.953], ["O", "2a", 0.2467, 0, 0.1356], ["O", "2a", 0.2669, 0, 0.6333], ["O", "2a", 0.4134, 0, 0.8079], ["O", "2a", 0.4235, 0, 0.2989], ["O", "2a", 0.5816, 0, 0.4526], ["O", "2a", 0.5979, 0, 0.9872], ["O", "2a", 0.7517, 0, 0.1263], ["O", "2a", 0.7557, 0, 0.6238], ["O", "2a", 0.9064, 0, 0.7604], ["O", "2a", 0.9242, 0, 0.3048], ["O", "4b", 0.0005, 0.2216, 0.608], ["O", "4b", 0.0052, 0.2798, 0.151], ["O", "4b", 0.1614, 0.2519, 0.7937], ["O", "4b", 0.1711, 0.2807, 0.279], ["O", "4b", 0.3358, 0.2706, 0.4615], ["O", "4b", 0.3471, 0.2528, 0.9654]], "relaxed_in": "r²SCAN", "starting_structure": "a calculated one from the Materials Project"}, "ground_state": {"method": "r²SCAN", "program": "dft", "energy_above_hull_meV_per_atom": 21, "magnetic_order": "none"}, "notes_on_the_results": {"notes": ["The bands have a gap of 5.40 eV, against a gap of 5.40 eV without spin–orbit coupling.", "Within 0.3 eV of their bottom, the conduction bands have minima at Γ (one valley).", "The sums count the calculated bands' states within 1.2 eV of the band edges, with BoltzTraP2's limit on the Fermi function's argument (fd._FD_XMAX) set to 60. For the second set, our script finds the mean squared velocity at each energy in bins of 0.005 meV, on up to eight randomly shifted k-meshes.", "BoltzTraP2 interpolated the bands from 430 k-points that symmetry leaves distinct, and misses further points near the edges by about 1 meV. The crystal's lattice planes lie up to 8.4 Å apart, so each k-point near a band edge was put on a line of 16 across the zone, at right angles to those planes. As a check, the sums were repeated with lines of half as many, and with a Fourier series that is smoother from one line to the next, each time with other random shifts. That changes the given tables of Seebeck coefficients and conductivities by 1% or less, with a coefficient's size taken as at least 86 μV/K and at most 500.", "A null Seebeck coefficient at one doping is where the Fermi level would lie over 0.5 eV beyond the gap, which wasn't calculated."]}, "run_times": {"this_property": ["r²SCAN+SOC single point with band energies, 3 runs (41 atoms, 24 k-points): from 60 s (bands at 36 k-points) to 1.7 min (bands at 80 k-points) on 16 vCPUs (AMD EPYC), summing to 3.7 min.", "r²SCAN+SOC single point with band energies, 2 runs (41 atoms, 24 k-points, bands at 160 k-points): 4.0 to 7.5 min each on 16 vCPUs (Intel Xeon).", "BoltzTraP2, band interpolation and Boltzmann transport, 3 runs (41 atoms, 20 bands): from 37 s (430 irreducible k-points) to 61 s (296 irreducible k-points) on 4 vCPUs, summing to 2.6 min.", "BoltzTraP2, band interpolation and search for valleys (41 atoms, 20 bands, 116 irreducible k-points): 2 s on 4 vCPUs (AMD EPYC).", "Together these used 4.3 vCPU-hours."]}}